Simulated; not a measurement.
{"formula": "YMgCuAu", "space_group": "F-43m", "property": "relaxed structure and formation energy", "method": {"name": "r²SCAN", "program": "our DFT code", "known_error": "On alloys and other crystals with few anions or none in our tests, it missed measured formation enthalpies by 0.05 eV per atom and volumes by 1.5% on average. Its competing phases and elements may have used any of our builds. Put on one zero, their energies agreed within 0.13 meV per atom in nine of ten, but about one magnetic run in fifty ended in another state."}, "notes": ["A learned potential took the relaxation's first steps, and DFT finished it. No distortion of lower symmetry was looked for, except any that an order of spins or orbitals brings, so the crystal may be unstable against one.", "The values with spin–orbit coupling rest on a further run, with no atom moved. All the others leave it out. In our tests on six compounds, our DFT code and VASP differed by 0.01 eV per atom on average in the coupling's effect on the formation energy.", "The hull is built from a list of measured and predicted phases of these elements, in the same method. Most of those were relaxed by a learned potential and then loosely by DFT, which in a few left the potential's cell as it was.", "In our tests the cohesive energies of 22 transition metals missed by 0.4 eV per atom on average, and a compound carries its elements' errors in proportion.", "The states at the Fermi level are averaged over about 0.1 eV.", "The formation energy is relative to hcp Y (ferromagnetic in r²SCAN, unlike the real metal; the moments lower that metal by about 40 meV per Y atom), hcp Mg, fcc Cu and fcc Au.", "Our list of phases has no other structure of this formula, so none was compared."], "values": {"formation_energy_eV_per_atom": -0.495, "energy_above_hull_meV_per_atom": 74, "cohesive_energy_eV_per_atom": 3.78, "band_gap_eV": 0.0, "states_at_fermi_level_per_eV_per_atom": 0.55, "unenhanced_sommerfeld_coefficient_mJ_per_K2_per_mol_of_atoms": 1.3, "density_g_per_cm3": 8.0, "volume_Å3_per_atom": 19.39, "magnetic_order": "none", "formation_energy_with_spin_orbit_eV_per_atom": -0.509, "band_gap_with_spin_orbit_eV": 0.0, "states_at_fermi_level_with_spin_orbit_per_eV_per_atom": 0.55, "dimensions_of_bonding": 3, "is_polar": false, "nearest_neighbours_Å": {"Mg–Cu": 2.93, "Y–Au": 2.93, "Y–Cu": 2.93}, "neighbours": {"Y": "4 Cu at 2.93 Å, 4 Au at 2.93 Å and 6 Mg at 3.38 Å", "Mg": "4 Cu at 2.93 Å, 4 Au at 2.93 Å and 6 Y at 3.38 Å", "Cu": "4 Y at 2.93 Å, 4 Mg at 2.93 Å and 6 Au at 3.38 Å", "Au": "4 Y at 2.93 Å, 4 Mg at 2.93 Å and 6 Cu at 3.38 Å"}, "lowest_mixture_of_other_formulas": [{"formula": "YMgAu", "space_group": "P-62m", "share_of_atoms": 0.5, "formation_energy_eV_per_atom": -0.738, "structure_is_from": "the Materials Project"}, {"formula": "YMg2Cu9", "space_group": "P6_3/mmc", "share_of_atoms": 0.333, "formation_energy_eV_per_atom": -0.168, "structure_is_from": "the Materials Project"}, {"formula": "YMgAu2", "space_group": "P6_3/mmc", "share_of_atoms": 0.111, "formation_energy_eV_per_atom": -0.819, "structure_is_from": "OQMD"}, {"formula": "YAu", "space_group": "Cmcm", "share_of_atoms": 0.056, "formation_energy_eV_per_atom": -0.957, "structure_is_from": "the Materials Project"}], "energy_above_that_mixture_meV_per_atom": 74}, "structure": {"cell": {"a": 6.77}, "sites": [["Y", "4a", 0, 0, 0], ["Mg", "4b", 0.5, 0.5, 0.5], ["Cu", "4c", 0.25, 0.25, 0.25], ["Au", "4d", 0.75, 0.75, 0.75]], "relaxed_in": "r²SCAN", "before_relaxation": {"source": "a calculated one from the Alexandria database", "space_group": "F-43m", "cell": {"a": 6.828}, "sites": [["Y", "4a", 0, 0, 0], ["Mg", "4b", 0.5, 0.5, 0.5], ["Cu", "4c", 0.25, 0.25, 0.25], ["Au", "4d", 0.75, 0.75, 0.75]]}}, "notes_on_the_results": {"notes": ["No lower state came from starting with parallel or opposed spins."]}, "run_times": {"relaxation_and_ground_state": ["The learned potential PET-MAD, first guess at the structure, which DFT may not use (4 atoms): 18 s on 4 vCPUs (AMD EPYC).", "Our DFT code, r²SCAN single point, 8 runs: from 5 s (4 atoms, 432 k-points, light settings) to 17 s (8 atoms, 256 k-points, spin-polarised, light settings) on 4 vCPUs (AMD EPYC), summing to 68 s.", "Our DFT code, r²SCAN relaxation, 2 runs (4 atoms, 4 steps): 8 s (8×8×8 k-mesh) and 18 s (14×14×14 k-mesh) on 4 vCPUs (AMD EPYC).", "Our DFT code, r²SCAN single point with band energies (4 atoms, 8×8×8 k-mesh, bands at 108 k-points): 10 s on 4 vCPUs (AMD EPYC).", "Our DFT code, r²SCAN single point with density of states (4 atoms, 12×12×12 k-mesh): 11 s on 4 vCPUs (AMD EPYC).", "Our DFT code, r²SCAN+SOC single point with density of states (4 atoms, 12×12×12 k-mesh): 8 s on 16 vCPUs (AMD EPYC).", "Together these used 11 vCPU-minutes."]}}